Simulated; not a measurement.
{"formula": "NbCoB3", "space_group": "Cmcm", "property": "plasma frequency and Fermi velocity", "method": {"name": "r²SCAN", "program": "The DFT code and BoltzTraP2 26.3.1", "known_error": "In our tests on 28 metals, its plasma frequencies missed the measured ones by 13% in the median and were mostly too high, most of all in the magnets Fe and FeSn, at 1.7 and 2.6 times the measured."}, "notes": ["BoltzTraP2 interpolated the bands from 396 irreducible k-points. The sums over the Fermi surface are at 300 K, without spin–orbit coupling. The plasma frequency is Drude's, unscreened. All electrons are taken to have one mean free path λ, which isn't calculated. Correlations that make electrons heavier are left out.", "The remaining notes are on the crystal's structure and ground state.", "r²SCAN puts the magnetic metals Cr, Fe and Co too low in energy beside many of their compounds, so one that has been made can seem unstable, most of all where that element is among its competing phases."], "structure": {"cell": {"a": 3.184, "b": 17.766, "c": 3.06}, "sites": [["Nb", "4c", 0, 0.077, 0.25], ["Co", "4c", 0, 0.7945, 0.25], ["B", "4c", 0, 0.3697, 0.25], ["B", "4c", 0, 0.4743, 0.25], ["B", "4c", 0, 0.6827, 0.25]], "relaxed_in": "r²SCAN", "starting_structure": "a calculated one, made by putting other elements into a structure from the Materials Project or the Crystallography Open Database and relaxing it with the learned potential PET-OMat"}, "values": {"plasma_frequency_eV": 3.87, "rms_fermi_velocity_1e5_m_per_s": 4.34, "resistivity_times_mean_free_path_1e-16_ohm_m2": 15.2, "lowest_plasma_frequency_eV": 3.2, "highest_plasma_frequency_eV": 4.55, "resistivity_times_mean_free_path_along_best_axis_1e-16_ohm_m2": 11.1, "resistivity_times_mean_free_path_along_worst_axis_1e-16_ohm_m2": 23.4}, "ground_state": {"method": "r²SCAN", "program": "dft", "energy_above_hull_meV_per_atom": 9, "magnetic_order": "none"}, "notes_on_the_results": {"notes": ["The plasma frequency is 4.55 eV along c, 3.73 along a and 3.20 along b, with a root mean square of 3.87. On their own k-mesh, these sums have 0.26 states per eV and atom at the Fermi level.", "The resistivity times λ is 11.1 × 10⁻¹⁶ Ω m² along c, 15.5 along a and 23.4 along b, with a harmonic mean of 15.2."]}, "run_times": {"this_property": ["r²SCAN single point with band energies (10 atoms, 528 k-points, bands at 160 k-points): 16 s on 4 vCPUs (AMD EPYC).", "r²SCAN single point with band energies, 2 runs (10 atoms, 528 k-points): 8 s (bands at 396 k-points) and 10 s (bands at 320 k-points) on 16 vCPUs (AMD EPYC).", "BoltzTraP2, band interpolation and Boltzmann transport, 2 runs (10 atoms, 4 bands): 4 s (160 irreducible k-points) and 4 s (396 irreducible k-points) on 4 vCPUs (AMD EPYC).", "Together these used 6.4 vCPU-minutes."]}}